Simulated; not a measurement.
{"formula": "Al5C3N", "space_group": "P6_3/mmc", "property": "quasiparticle band gap", "method": {"name": "G₀W₀ from r²SCAN, without phonons or spin–orbit coupling", "program": "dft", "known_error": "In our tests on 44 semiconductors without heavy atoms, none an oxide, G₀W₀ from r²SCAN missed the measured band gap by 0.15 eV on average, and was more often too wide."}, "notes": ["The DFT code gives the quasiparticle levels, and our own scripts extrapolate them in plane waves and k-points and interpolate them onto a denser mesh of k-points.", "The remaining notes are on the crystal's structure and ground state.", "A measured crystal that otherwise matches it is reported with a distortion to a lower symmetry, which the calculated one lacks."], "structure": {"cell": {"a": 3.328, "c": 20.806}, "sites": [["Al", "2c", "1/3", "2/3", 0.25], ["Al", "4e", 0, 0, 0.1541], ["Al", "4f", "1/3", "2/3", 0.0479], ["C", "2a", 0, 0, 0], ["C", "4f", "1/3", "2/3", 0.14], ["N", "2b", 0, 0, 0.25]], "relaxed_in": "r²SCAN", "starting_structure": "a measured one from the Crystallography Open Database"}, "values": {"band_gap_eV": 2.66, "gap_type": "indirect", "valence_top_at": "Γ", "conduction_bottom_at": "M", "least_direct_gap_eV": 3.4, "least_direct_gap_at": "M", "numerical_error_eV": 0.07, "quasiparticle_weight_at_valence_top": 0.78, "quasiparticle_weight_at_conduction_bottom": 0.81, "gap_between_the_same_states_in_r²SCAN_eV": 1.84, "gap_between_the_same_states_with_bare_exchange_eV": 8.4}, "measured": ["Measured on Al5C3N (alloy, P63/mmc): band gap 2.2 eV."], "ground_state": {"method": "r²SCAN", "program": "dft", "energy_above_hull_meV_per_atom": 47, "band_gap_eV": 1.84, "magnetic_order": "none"}, "notes_on_the_results": {"notes": ["On 96 k-points, with the screening and the empty bands cut off at 100 eV, G₀W₀'s gap is an unconverged 2.34 eV. Extrapolating the mesh, from 36 and 96 points, changes that by 0.00 eV. Extrapolating the basis, by runs with harder PAW files and cutoffs of up to 260 eV on a coarser mesh, and by a remainder that is fitted to higher cutoffs in small cells, changes it by +0.31 eV. The numerical error is about ±0.07 eV, mostly from the basis.", "The remaining notes are on the crystal's structure and ground state.", "The crystal's relaxation began in space group P6_3mc with 18 atoms in the primitive cell, and ended within 0.03 Å of the higher symmetry of space group P6_3/mmc."]}, "run_times": {"this_property": ["G₀W₀@r²SCAN quasiparticle energies with their ground state, 3 runs (18 atoms): from 16 s (16 k-points, 485 bands, 100 eV screening cutoff) to 34 s (16 k-points, 560 bands, 105 eV screening cutoff) on 4 vCPUs (AMD EPYC), summing to 71 s.", "G₀W₀@r²SCAN quasiparticle energies with their ground state, 3 runs (18 atoms): from 18 s (16 k-points, 1,032 bands, 165 eV screening cutoff) to 61 s (16 k-points, 1,972 bands, 260 eV screening cutoff) on 16 vCPUs (AMD EPYC), summing to 1.8 min.", "r²SCAN single point with band energies (18 atoms, 98 k-points, bands at 17 k-points): 8 s on 4 vCPUs (AMD EPYC).", "Together these used 34 vCPU-minutes."]}}